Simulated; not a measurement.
{"material": "amorphous Y₀.₉La₀.₁O₁.₂₉N₀.₁₄ on SiGe", "family": "amorphous insulators on silicon, germanium and other cubic channels", "design": {"channel": "SiGe", "host": "Y", "guest": "La", "share": 0.1, "nitrogen": 0.1}, "what": "one cell of amorphous Y₀.₉La₀.₁O₁.₂₉N₀.₁₄", "formula": "La4Y36N6O51", "method": "Quenched from the melt with the learned potential PET-MAD, which also gave the vibrations, and relaxed with its cell in r²SCAN (our DFT code). The gap with vibrations is from one snapshot, so its difference from the gap at rest is noisy. A gap is at Γ. It passes over one filled level for every 20 anions, and up to as many empty ones that are spread over fewer than ten atoms. The optical permittivity is from r²SCAN in VASP.", "check_against_measurements": {"summary": "This method failed its check, against internal photoemission from one group on 12 channels and photoemission from seven groups on silicon. Between channels, a change in the insulator's conduction edge over the channel's valence edge was 0.68 eV off (root mean square), where 0.5 was allowed and predicting no change gives 0.70. A change of insulator was 0.69 eV off for electrons, against 0.64, and 0.87 for holes, against 0.92. Without silica, both were about twice as far off as predicting no change. Against internal photoemission, the conduction edges of insulators other than silica lay 0.5 eV too low on silicon, on average, and 0.5 eV too high on germanium. Barriers for holes were 0.7 eV too high on average, and Al₂O₃'s and HfO₂'s on silicon 0.9 to 2.3 eV too high. Nine of the alloy channels weren't compared, SiGe among them. The channel's gap, which the barrier for electrons subtracts, is unchecked, as are the density, the permittivity and the bonds.", "properties": {}}, "caveats": ["By our own rule, a cell is partly crystallised if its cations' strongest Bragg peak is over half a perfect crystal's. Glassy ones have 0.15 to 0.4 of it, and some lie between.", "The hybrid's gaps of these glasses can miss those of real films by about 2 eV either way. Silica's is 9.9 eV against a measured 8.9 (Afanas'ev and Stesmans, 2000)."], "quench_ps": 13.8, "partly_crystallised": false, "density_g_cm3": 5.006, "optical_permittivity_zz": 4.037, "gap_ev": {"r2scan": 3.082, "hse06": 3.869, "dielectric_dependent_pbe0": 4.574, "dielectric_dependent_pbe0_with_vibrations": 4.45}, "cations": {"La": {"anions_around": 6.5, "median_bond_angstrom": 2.514}, "Y": {"anions_around": 5.722, "median_bond_angstrom": 2.273}}, "largest_force_left_ev_angstrom": 0.051, "structure_from_learned_potential": {"lattice_angstrom": [[11.615, 0.0, 0.0], [0.0, 11.615, 0.0], [0.0, 0.0, 11.615]], "sites_fractional": [["O", 0.597, 0.9462, 0.934], ["Y", 0.3352, 0.8643, 0.2635], ["O", 0.1714, 0.6787, 0.8793], ["Y", 0.1951, 0.5184, 0.7723], ["Y", 0.5725, 0.9827, 0.1254], ["O", 0.6956, 0.6332, 0.3166], ["O", 0.9917, 0.4901, 0.4111], ["Y", 0.4585, 0.0298, 0.7861], ["O", 0.8612, 0.0048, 0.715], ["O", 0.1289, 0.4107, 0.9209], ["O", 0.9805, 0.0229, 0.454], ["O", 0.3451, 0.8914, 0.8648], ["N", 0.033, 0.4883, 0.679], ["O", 0.5179, 0.648, 0.8758], ["Y", 0.288, 0.4145, 0.0485], ["Y", 0.0791, 0.1442, 0.3401], ["O", 0.3948, 0.0271, 0.1604], ["O", 0.0994, 0.0021, 0.0245], ["Y", 0.0715, 0.8553, 0.4351], ["Y", 0.9996, 0.0263, 0.8615], ["N", 0.0626, 0.1843, 0.7501], ["O", 0.9585, 0.8401, 0.2724], ["Y", 0.6097, 0.5474, 0.4719], ["Y", 0.8337, 0.9854, 0.3072], ["Y", 0.2835, 0.0102, 0.0144], ["O", 0.1942, 0.9903, 0.3373], ["O", 0.3594, 0.4012, 0.8674], ["Y", 0.5174, 0.2833, 0.9305], ["O", 0.9253, 0.1323, 0.2332], ["O", 0.6406, 0.7122, 0.5724], ["O", 0.833, 0.0321, 0.9614], ["O", 0.4994, 0.8003, 0.1867], ["Y", 0.9242, 0.1419, 0.6024], ["La", 0.5999, 0.8098, 0.3735], ["O", 0.2559, 0.8311, 0.0908], ["Y", 0.9105, 0.5729, 0.5587], ["Y", 0.2236, 0.8225, 0.732], ["O", 0.1473, 0.4081, 0.175], ["O", 0.5097, 0.4305, 0.3429], ["Y", 0.4574, 0.5072, 0.7521], ["Y", 0.9723, 0.6998, 0.8489], ["O", 0.6199, 0.422, 0.8276], ["N", 0.7679, 0.7399, 0.805], ["O", 0.7436, 0.3197, 0.2302], ["O", 0.4592, 0.6662, 0.3904], ["Y", 0.6769, 0.3298, 0.658], ["Y", 0.3086, 0.6744, 0.4957], ["O", 0.05, 0.8641, 0.783], ["N", 0.3339, 0.653, 0.6914], ["O", 0.4657, 0.3679, 0.0969], ["Y", 0.0689, 0.8378, 0.1186], ["Y", 0.0005, 0.4514, 0.057], ["Y", 0.5727, 0.7728, 0.7359], ["O", 0.223, 0.2302, 0.4433], ["N", 0.6076, 0.9545, 0.6847], ["Y", 0.2493, 0.2283, 0.7643], ["O", 0.6231, 0.1726, 0.0445], ["La", 0.524, 0.5799, 0.1901], ["Y", 0.8334, 0.3419, 0.396], ["O", 0.3235, 0.0806, 0.6672], ["Y", 0.1284, 0.5547, 0.2928], ["O", 0.2445, 0.4988, 0.4392], ["Y", 0.7171, 0.0769, 0.8148], ["Y", 0.8302, 0.6963, 0.1999], ["O", 0.9456, 0.757, 0.5461], ["Y", 0.3126, 0.0577, 0.4799], ["Y", 0.8109, 0.1907, 0.0962], ["Y", 0.7131, 0.5729, 0.9004], ["La", 0.5548, 0.2547, 0.2447], ["Y", 0.9613, 0.345, 0.8139], ["Y", 0.802, 0.8497, 0.6273], ["O", 0.3412, 0.584, 0.0952], ["O", 0.2716, 0.3751, 0.6482], ["O", 0.8163, 0.2412, 0.7487], ["O", 0.4598, 0.1895, 0.4377], ["Y", 0.1152, 0.3802, 0.5291], ["O", 0.8996, 0.5287, 0.908], ["O", 0.7041, 0.6494, 0.0666], ["Y", 0.3444, 0.7163, 0.9634], ["O", 0.745, 0.9235, 0.4616], ["N", 0.7627, 0.4544, 0.5343], ["O", 0.7505, 0.2058, 0.5153], ["O", 0.1948, 0.7319, 0.3344], ["La", 0.6059, 0.0672, 0.5037], ["O", 0.9136, 0.2995, 0.9966], ["O", 0.5162, 0.4273, 0.5924], ["O", 0.9957, 0.609, 0.1673], ["O", 0.9315, 0.784, 0.0092], ["Y", 0.3808, 0.3572, 0.4749], ["O", 0.3603, 0.1543, 0.9102], ["O", 0.6543, 0.0687, 0.2795], ["Y", 0.7557, 0.8472, 0.9783], ["O", 0.444, 0.9347, 0.4149], ["O", 0.9872, 0.2583, 0.4639], ["O", 0.7393, 0.8718, 0.1742], ["O", 0.5681, 0.1902, 0.7666], ["O", 0.2268, 0.8497, 0.5483]]}, "structure_after_r2scan": {"lattice_angstrom": [[11.71, -0.292, 0.194], [-0.292, 11.567, 0.059], [0.194, 0.059, 11.415]], "sites_fractional": [["O", 0.5962, 0.9432, 0.9343], ["Y", 0.3349, 0.8685, 0.263], ["O", 0.1659, 0.685, 0.883], ["Y", 0.1935, 0.5246, 0.7772], ["Y", 0.5734, 0.987, 0.1227], ["O", 0.6957, 0.6381, 0.3149], ["O", 0.0044, 0.493, 0.4071], ["Y", 0.4555, 0.0316, 0.7812], ["O", 0.8546, 0.0009, 0.7211], ["O", 0.1264, 0.4168, 0.9268], ["O", 0.9845, 0.0229, 0.4528], ["O", 0.346, 0.8901, 0.8681], ["N", 0.0375, 0.4961, 0.6792], ["O", 0.511, 0.6424, 0.8866], ["Y", 0.2804, 0.4037, 0.0537], ["Y", 0.0856, 0.1508, 0.3388], ["O", 0.4, 0.0322, 0.1575], ["O", 0.1003, 0.9943, 0.0219], ["Y", 0.0737, 0.8571, 0.4346], ["Y", 0.9934, 0.0244, 0.8678], ["N", 0.0606, 0.1868, 0.7503], ["O", 0.9631, 0.8392, 0.2691], ["Y", 0.6186, 0.5459, 0.4702], ["Y", 0.8436, 0.9834, 0.3035], ["Y", 0.2826, 0.0084, 0.0168], ["O", 0.1985, 0.9965, 0.3352], ["O", 0.3544, 0.3937, 0.8706], ["Y", 0.512, 0.2819, 0.9308], ["O", 0.9283, 0.1457, 0.2399], ["O", 0.6373, 0.7095, 0.5749], ["O", 0.8257, 0.0299, 0.9707], ["O", 0.4941, 0.8018, 0.1798], ["Y", 0.9236, 0.1403, 0.6036], ["La", 0.6008, 0.8098, 0.3676], ["O", 0.2565, 0.8292, 0.0928], ["Y", 0.9191, 0.5727, 0.5535], ["Y", 0.2221, 0.8286, 0.7364], ["O", 0.1348, 0.3921, 0.1804], ["O", 0.5155, 0.4328, 0.339], ["Y", 0.4538, 0.5025, 0.7506], ["Y", 0.9632, 0.7003, 0.844], ["O", 0.6122, 0.4216, 0.8236], ["N", 0.7659, 0.7352, 0.8057], ["O", 0.7528, 0.33, 0.2263], ["O", 0.462, 0.6604, 0.3916], ["Y", 0.6788, 0.3286, 0.6573], ["Y", 0.3113, 0.6794, 0.4974], ["O", 0.0498, 0.868, 0.7846], ["N", 0.3445, 0.6622, 0.6971], ["O", 0.4602, 0.3681, 0.0988], ["Y", 0.0698, 0.8181, 0.1106], ["Y", 0.9957, 0.4487, 0.0618], ["Y", 0.5547, 0.769, 0.7351], ["O", 0.2285, 0.2324, 0.4476], ["N", 0.5991, 0.9511, 0.681], ["Y", 0.2482, 0.229, 0.7632], ["O", 0.623, 0.1775, 0.0393], ["La", 0.5166, 0.5832, 0.1879], ["Y", 0.845, 0.339, 0.3919], ["O", 0.3213, 0.0806, 0.6678], ["Y", 0.1453, 0.5562, 0.2815], ["O", 0.2529, 0.5013, 0.4329], ["Y", 0.7138, 0.0764, 0.8221], ["Y", 0.8322, 0.6939, 0.1946], ["O", 0.9424, 0.7592, 0.5499], ["Y", 0.3145, 0.0589, 0.4772], ["Y", 0.8081, 0.1871, 0.1036], ["Y", 0.7083, 0.5681, 0.9008], ["La", 0.5606, 0.2608, 0.2419], ["Y", 0.96, 0.3448, 0.815], ["Y", 0.7942, 0.8447, 0.6267], ["O", 0.3191, 0.5776, 0.1086], ["O", 0.2742, 0.3849, 0.6506], ["O", 0.8153, 0.2429, 0.7478], ["O", 0.4646, 0.1916, 0.4336], ["Y", 0.1211, 0.3858, 0.5289], ["O", 0.8924, 0.5247, 0.9136], ["O", 0.6968, 0.6457, 0.0686], ["Y", 0.3413, 0.7142, 0.9679], ["O", 0.7453, 0.926, 0.4588], ["N", 0.7693, 0.4545, 0.5282], ["O", 0.7557, 0.2044, 0.5145], ["O", 0.1987, 0.734, 0.3396], ["La", 0.6083, 0.0664, 0.4985], ["O", 0.9163, 0.2925, 0.9958], ["O", 0.5193, 0.422, 0.5927], ["O", 0.0093, 0.617, 0.1616], ["O", 0.9203, 0.782, 0.0088], ["Y", 0.3844, 0.3591, 0.4728], ["O", 0.356, 0.1543, 0.9083], ["O", 0.6698, 0.0757, 0.2664], ["Y", 0.7453, 0.8386, 0.9804], ["O", 0.4445, 0.9344, 0.4111], ["O", 0.9942, 0.261, 0.4653], ["O", 0.7396, 0.864, 0.1814], ["O", 0.5708, 0.1882, 0.767], ["O", 0.2263, 0.8529, 0.5488]]}, "run_times": ["r²SCAN and HSE06 on the channel's crystal in our DFT code (8 atoms): 40 s on 16 vCPUs (AMD EPYC).", "melt, quench and vibrations of the glass with PET-MAD, 6 runs (97 atoms): 1,808 to 3,232 s each on 4 vCPUs (AMD EPYC).", "r²SCAN relaxation of the glass in our DFT code, 6 runs (97 atoms): 162 to 322 s each on 16 vCPUs (AMD EPYC, Intel Xeon).", "levels of the glass in our DFT code, once with HSE06 and twice with dielectric-dependent PBE0, 6 runs (97 atoms): 227 to 491 s each on 16 vCPUs (AMD EPYC, Intel Xeon).", "melt and quench of the insulator on the channel with PET-MAD, 10 runs (220 atoms): 570 to 2,339 s each on 16 vCPUs (AMD EPYC, Intel Xeon).", "r²SCAN relaxation of the stack in our DFT code, 10 runs (220 atoms): 205 to 531 s each on 16 vCPUs (AMD EPYC, Intel Xeon)."]}